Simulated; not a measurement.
{"formula": "Cs2YbCl4", "space_group": "I4/mmm", "property": "lattice thermal conductivity", "of": {"temperature_K": 600}, "method": {"name": "the phonons' Boltzmann equation with three-phonon, four-phonon and isotope scattering, and wave-like tunnelling between branches, on forces from r²SCAN+rVV10", "program": "The DFT code, phono3py 4.13 and FourPhonon 1.3, with our own scripts for the force constants", "known_error": "In our tests near 300 K, some in PBEsol, crystals that were too anharmonic for this method or had imaginary modes came out at 0.3 to 4 times the measured value."}, "notes": ["The crystal is taken as perfectly ordered, and any mixing of its elements on one kind of site, as in a solid solution, would usually lower the conductivity, and greatly if their masses differ widely.", "An element's sites are numbered in the order in which the structure lists them.", "Wavevectors q are in the reciprocal axes of the conventional cell.", "The values leave out spin–orbit coupling.", "The remaining notes are on the crystal's structure and ground state.", "r²SCAN binds trivalent Yb too weakly, by about 0.6 eV for each Yb atom beyond its usual error, and divalent YbCl₂ by 0.4, in our tests against measurement.", "r²SCAN puts ytterbium's filled 4f states too high, so the real gap may be much wider than r²SCAN's.", "The ground state's two gaps alone don't show whether spin–orbit coupling has inverted the bands.", "With spin–orbit coupling a gap in r²SCAN+rVV10 is usually too narrow, unless the bands are inverted, so it needn't be nearer the real one than the gap without."], "caution": "Some of these results are doubtful; see the notes after them.", "structure": {"cell": {"a": 5.325, "c": 17.134}, "sites": [["Cs", "4e", 0, 0, 0.3571], ["Yb", "2a", 0, 0, 0], ["Cl", "4c", 0, 0.5, 0], ["Cl", "4e", 0, 0, 0.1585]], "relaxed_in": "r²SCAN+rVV10", "starting_structure": "a calculated one from the Materials Project"}, "values": {"conductivity_W_per_m_K": null}, "ground_state": {"method": "r²SCAN+rVV10", "program": "dft", "energy_above_hull_meV_per_atom": 6, "magnetic_order": "none"}, "notes_on_the_results": {"notes": ["The conductivity isn't settled, since in displacements as large as thermal motion's at 600 K the cubic forces are 39.3% of the harmonic ones, and we trust force constants of the lattice at rest only up to 30%. The fitted force constants give no imaginary phonon.", "Its phonons' widths are on average 42.0% of their frequencies, counting none as over 100%, where we trust this perturbation theory only up to 8%. Without four-phonon scattering, whose calculated rates are unsure once they are so high, the mean width would be 17.5%. The solution itself came to 0.25 W/(m K), as a mean over directions. That and the figures below may be far off, and count as no values. In our tests, crystals that were too anharmonic mostly came out at 0.4 to 0.9 times their measured conductivities, but CuI at 4 times. The force constants were fitted to the forces in 98 randomly displaced supercells, with Born charges found by perturbation theory with r²SCAN.", "By direction, the solution came to 0.25 W/(m K) in the plane of a and b, and 0.25 along c.", "The heat capacity is 1.18 MJ/(m³ K). In displacements as large as classical thermal motion's, the cubic forces are 39% of the harmonic ones. The strongest bonds set that figure, which says little of a loosely held atom. Over all the modes, most of which carry little heat, the phonons' widths are on average 42.0% of their frequencies, and would be 17.5% without four-phonon scattering. Four-phonon collisions make 35% of the scattering of those that carry the heat.", "Half of the heat is carried by phonons below 21 cm⁻¹, and nine tenths below 105, in a spectrum that reaches 287 and whose widest gap runs from 135 to 192. Half is carried by free paths of over 3.5 nm, in modes that hold 0.74% of the heat capacity. Half is carried by phonons that are faster than 1.9 km/s, and half by those that live longer than 1.8 ps. These medians follow whichever modes still carry the heat, so more scattering can raise them.", "By frequency, in steps of 20 cm⁻¹ from zero, the shares of the heat are 43, 28, 7, 4, 6 and 9%, with 4% above 120. By branch, counted from the lowest at each wavevector, the first 6 carry 26, 27, 19, 1, 2 and 2%, and the other 15 together 24%.", "These are the 8 modes with the largest shares of the heat on this mesh of 1,690 wavevectors, each with its number of equivalent wavevectors, its frequency, speed and lifetime, and their joint share: branch 2 at q = (1/13, 0, 1/5), ×8, 13 cm⁻¹, 2.5 km/s, 7.3 ps, 4.1%; branch 3 at q = (1/13, 0, 1/5), ×8, 18 cm⁻¹, 3.0 km/s, 4.8 ps, 4.1%; branch 3 at q = (1/13, 0, 0), ×4, 17 cm⁻¹, 3.3 km/s, 4.4 ps, 2.9%; branch 1 at q = (1/13, 0, 0), ×4, 5 cm⁻¹, 1.1 km/s, 37 ps, 2.5%; branch 3 at q = (0, 0, 1/5), ×2, 13 cm⁻¹, 3.3 km/s, 10 ps, 2.4%; branch 1 at q = (1/13, 1/13, 1/5), ×8, 13 cm⁻¹, 2.4 km/s, 4.5 ps, 2.1%; branch 1 at q = (1/13, 0, 1/5), ×8, 8 cm⁻¹, 1.4 km/s, 10 ps, 1.8%; branch 2 at q = (1/13, 0, 2/5), ×8, 18 cm⁻¹, 2.5 km/s, 3.7 ps, 1.8%. The modes nearest Γ also stand for the longer waves that the mesh misses, so their shares, and those of the lowest frequencies, depend on the mesh. The four-phonon rates are sampled at random, so the lifetime and share of a mode that is scattered mostly that way can be far off.", "It would be 43% higher without four-phonon scattering, the same with one isotope of each element, and the same by relaxation times, which treat every collision as resisting the flow. Tunnelling between modes gives 46% of it, or 0.11 W/(m K), which is left out of the shares of the heat above. Our own correction for the longest sound waves, which phono3py's mesh samples poorly, gives 6% of the conductivity. In grains of 100 nm, whose walls scatter every phonon, it is 0.24 W/(m K), or 96% as much. That includes 0.11 W/(m K) of tunnelling, which was calculated again with the walls' scattering added to the modes' widths. Of the heat in those grains, tunnelling aside, half is carried below 24 cm⁻¹ and nine tenths below 105, and the lowest three branches carry 69%. With tunnelling, the conductivity within such a grain is 0.24 W/(m K) along a, 0.24 along b and 0.23 along c. Tunnelling isn't calculated again for the mean values without four-phonon scattering and with one isotope of each element, but is held at 0.11 W/(m K).", "By the fitted force constants, the lowest optical mode at Γ is 42 cm⁻¹, moving the atoms mostly perpendicular to c, with 98% of its kinetic energy on Cs; and the lowest mode of the waves that double the cell, at the zone-boundary point q = (0, 0, 1), is 12 cm⁻¹, moving the atoms mostly perpendicular to c, with 43% of its kinetic energy on Cs, 32% on Yb and 24% on Cl (13% on Cl1 and 11% on Cl2). Under 40 cm⁻¹ the fit can be off by tens of cm⁻¹, and can hide a weak instability. A mode can be low because its atoms are heavy, so these shares needn't show which atom is held most loosely.", "At 600 K its phonons are strongly damped. Heat then also shifts their frequencies, which is left out, and can change the value by a third or more.", "A separate calculation of its harmonic spectrum, by frozen waves, found no imaginary mode at its own wavevectors."]}, "run_times": {"this_property": ["Drawing of randomly displaced supercells: 1 s on 4 vCPUs (AMD EPYC).", "r²SCAN+rVV10 single point, 78 runs: from 9 s (35 atoms, 6 k-points) to 18 s (35 atoms, 12 k-points) on 16 vCPUs (AMD EPYC), summing to 17 min.", "r²SCAN+rVV10 single point, 24 runs: from 14 s (21 atoms, 6 k-points) to 30 s (21 atoms, 12 k-points) on 4 vCPUs (AMD EPYC), summing to 9.2 min.", "r²SCAN DFPT permittivity and Born charges with their ground state (7 atoms, 147 k-points, 256-point k-mesh for the field's response in a reduced basis, 576-point k-mesh for the sum of the electric susceptibility): 2.6 min on 16 vCPUs (AMD EPYC).", "phono3py and FourPhonon, phonon Boltzmann transport with three-phonon scattering and randomly sampled four-phonon processes, after a fit of force constants to given forces (7 atoms, 1,690 three-phonon q-points): 4.4 min on 16 vCPUs (AMD EPYC).", "Together these used 6.9 vCPU-hours."]}}